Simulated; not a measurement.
{"formula": "Co2Ir", "space_group": "Cm", "property": "surface energy and work function", "of": {"face": "(1 0 0)", "terminations": ["half a plane of Ir, with Co at 0.47 Å and Ir at 1.56 Å beneath it as cut", "half a plane of Ir, with Co at 1.01 Å beneath it as cut"]}, "method": {"name": "r²SCAN on a slab", "program": "dft", "known_error": "In our r²SCAN tests on four faces of Fe and Ni, work functions were 0.25 to 1.0 eV too low, and Fe's mean surface energy matched measurement; other magnets' are untested."}, "notes": ["The slab was started in the crystal's magnetic order, and no other was tried at the face.", "The surface stress is rough: in our test on one face of a metal, it went from 0.8 to 1.9 N/m with the mesh and the thickness.", "The moments are sizes, for each element's outermost atoms, however deep those lie. Each is within a sphere whose radius is about 0.4 of its atom's shortest bond, so a change in that bond at the face changes the value by that alone.", "The cut leaves half of one plane on each side, and a face that ends in a whole plane can have very different values.", "The cut breaks 31.2 Co–Ir (2.52 to 2.59 Å), 24.9 Co–Co (2.53 to 2.57 Å) and 6.2 Ir–Ir (2.66 Å) bonds per nm², for the two new faces together.", "The slab's two sides differ, so its energy and stress are their means, and any pair of numbers is in the order of the terminations.", "The slab is bare and stoichiometric. A learned potential (PET-OMat) chose its cut and starting positions, from which r²SCAN relaxed it, with its middle held. A reconstruction may have been missed, and no other thickness was tried.", "The values leave out spin–orbit coupling.", "The remaining notes are on the crystal's structure and ground state.", "r²SCAN puts the magnetic metals Cr, Fe and Co too low in energy beside many of their compounds, so one that has been made can seem unstable, most of all where that element is among its competing phases.", "r²SCAN can give a metal moments that are too large, or that the real one lacks, and can choose the wrong order."], "structure": {"cell": {"a": 9.406, "b": 2.638, "c": 6.082, "beta": 104.44}, "sites": [["Co", "2a", 0, 0, 0], ["Co", "2a", 0.055, 0, 0.611], ["Co", "2a", 0.3373, 0, 0.6694], ["Co", "2a", 0.6662, 0, 0.348], ["Ir", "2a", 0.3894, 0, 0.2829], ["Ir", "2a", 0.7178, 0, 0.9383]], "relaxed_in": "r²SCAN", "starting_structure": "a calculated one from the Alexandria database", "slab": {"atoms": 36, "thickness_A": 13.7, "surface_cell": {"a": 2.64, "b": 12.16, "gamma": 90.0}}}, "values": {"mean_surface_energy_J_per_m2": 2.57, "work_function_eV": [4.92, 4.5], "mean_tensile_surface_stress_averaged_over_directions_N_per_m": 1.9, "outer_atoms_move_out_from_slab_middle_A": [{"Ir": -0.07}, {"Ir": -0.08}], "moment_within_spheres_of_topmost_atoms_μB": [{"Ir": 0.66, "Co": 2.12}, {"Ir": 0.58, "Co": 2.14}], "their_moment_within_spheres_in_the_crystal_μB": [{"Ir": 0.53, "Co": 2.07}, {"Ir": 0.53, "Co": 2.05}]}, "ground_state": {"method": "r²SCAN", "program": "dft", "energy_above_hull_meV_per_atom": 22, "magnetic_order": "ferromagnetic"}, "notes_on_the_results": {"notes": ["Another cut of this face gives 2.61 J/m², as the mean of its two sides."]}, "run_times": {"this_property": ["The learned potential PET-OMat, first guess at the structure, which DFT may not use (6 atoms): 9 s on 4 vCPUs (AMD EPYC).", "The learned potential PET-OMat, screening and relaxations of candidate slabs, 3 runs (at most 96 atoms): from 31 s (1 face) to 2.3 min (14 faces) on 16 vCPUs, summing to 3.5 min.", "r²SCAN relaxation in a fixed cell, 5 runs (spin-polarised, cell with vacuum): from 62 s (12 atoms, 112 k-points, 5 steps) to 5.0 min (36 atoms, 42 k-points, 9 steps) on 16 vCPUs, summing to 9.8 min.", "r²SCAN single point, 9 runs (spin-polarised): from 63 s (18 atoms, 189 k-points, cell with vacuum) to 4.0 min (36 atoms, 105 k-points, cell with vacuum) on 16 vCPUs, summing to 18 min.", "Together these used 8.2 vCPU-hours.", "These runs were for 5 cuts of its faces together."]}}